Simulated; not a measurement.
{"formula": "CdCN2", "space_group": "R-3m", "property": "Seebeck coefficient against doping and temperature", "of": {"carriers": "holes"}, "method": {"name": "Boltzmann equation at a constant relaxation time, on r²SCAN's bands with spin–orbit coupling", "program": "The DFT code and BoltzTraP2 26.3.1"}, "notes": ["BoltzTraP2 interpolated the bands from 476 k-points that symmetry leaves distinct, and misses further points near the edges by about 1 meV.", "Each mass is that of one parabolic band with as many holes and the same conductivity or Seebeck coefficient.", "The values without an axis are for grains of all orientations side by side.", "While one sign of carrier conducts, the coefficient depends on how the relaxation time changes with energy, and not on its length. The second set of values has scattering in proportion to the density of states, which in doped crystals missed measurements by more, nearly always falling short, and sometimes had the wrong sign.", "Doping only moves the Fermi level in the static crystal's bands, which is crude at 10²¹ per cm³. Phonon drag and polarons are left out, and whether the crystal can be so doped or so heated isn't calculated.", "The remaining notes are on the crystal's structure and ground state.", "The gap in r²SCAN is typically 20 to 30% too narrow, by our tests."], "caution": "Some of these results are doubtful; see the notes after them.", "values": {"net_doping_per_cm3": [1e+18, 1e+19, 1e+20, 1e+21], "seebeck_coefficient_microvolt_per_K": {"300 K": [714, 516, 319, 131], "600 K": [781, 582, 384, 188], "900 K": [816, 617, 419, 221]}, "seebeck_coefficient_with_scattering_by_density_of_states_microvolt_per_K": {"300 K": [654, 457, 272, 121], "600 K": [761, 563, 367, 179], "900 K": [804, 606, 408, 213]}, "seebeck_coefficient_by_axis_microvolt_per_K": {"a": {"300 K": [716, 517, 321, 132], "600 K": [782, 583, 385, 188], "900 K": [816, 618, 420, 222]}, "c": {"300 K": [713, 515, 318, 130], "600 K": [780, 582, 383, 187], "900 K": [815, 616, 418, 220]}}, "conductivity_over_relaxation_time_1e18_per_ohm_m_s": {"300 K": [0.032, 0.32, 3.2, 32], "600 K": [0.031, 0.31, 3.1, 31], "900 K": [0.03, 0.3, 3.0, 30]}, "conductivity_over_relaxation_time_by_axis_1e18_per_ohm_m_s": {"a": {"300 K": [0.024, 0.24, 2.4, 24], "600 K": [0.024, 0.24, 2.4, 23], "900 K": [0.023, 0.23, 2.3, 23]}, "c": {"300 K": [0.048, 0.48, 4.8, 47], "600 K": [0.046, 0.46, 4.6, 46], "900 K": [0.045, 0.45, 4.5, 44]}}, "fermi_level_below_the_valence_band_top_eV": {"300 K": [-0.14, -0.08, -0.02, 0.07], "600 K": [-0.34, -0.22, -0.1, 0.04], "900 K": [-0.55, -0.38, -0.2, 0.0]}, "conductivity_mass_in_electron_masses": {"300 K": [0.88, 0.88, 0.88, 0.89], "600 K": [0.9, 0.9, 0.9, 0.92], "900 K": [0.93, 0.93, 0.93, 0.94]}, "seebeck_mass_in_electron_masses": {"300 K": [5.5, 5.5, 5.5, 5.1], "600 K": [4.6, 4.6, 4.6, 4.3], "900 K": [4.0, 4.0, 4.0, 3.8]}, "highest_power_factor_over_relaxation_time_1e10_W_per_m_K2_s": {"300 K": 56, "600 K": 110, "900 K": 150}, "doping_at_that_power_factor_per_cm3": {"300 K": 7e+20, "600 K": 1e+21, "900 K": 1e+21}, "seebeck_coefficient_at_that_power_factor_microvolt_per_K": {"300 K": 161, "600 K": 188, "900 K": 221}, "gap_of_these_bands_eV": 2.77}, "structure": {"cell": {"a": 3.547, "c": 14.549}, "sites": [["Cd", "3a", 0, 0, 0], ["C", "3b", 0, 0, 0.5], ["N", "6c", 0, 0, 0.4156]], "relaxed_in": "r²SCAN", "starting_structure": "a measured one from the Crystallography Open Database"}, "ground_state": {"method": "r²SCAN", "program": "dft", "energy_above_hull_meV_per_atom": 0, "magnetic_order": "none"}, "notes_on_the_results": {"notes": ["The bands have a gap of 2.77 eV, against a gap of 2.78 eV without spin–orbit coupling.", "Within 0.3 eV of their top, the valence bands have maxima at Γ (one valley), at the zone-boundary point k = (0, 0.5, 1) (3 valleys, 0.01 eV lower) and at Γ (one valley, 0.03 eV lower). Here k is in the reciprocal axes of the conventional cell. Valleys with a barrier of under 15 meV between them count as one.", "The highest power factor is sought among the dopings of 10¹⁷ to 10²¹ per cm³ that give the coefficient the carriers' own sign, and leave the Fermi level within 0.5 eV of the gap. At 600 and 900 K it is still rising at one of those limits."], "on_the_method": {"known_error": "In our only tests with gaps over 1 eV in r²SCAN, on three oxides and TiCoSb, whose gaps reach 2.2 eV, it fell short of all 14 measured coefficients, typically by a third."}}, "run_times": {"this_property": ["r²SCAN+SOC single point with band energies (4 atoms, 196 k-points, bands at 98 k-points): 9 s on 4 vCPUs (AMD EPYC).", "r²SCAN+SOC single point with band energies, 2 runs (4 atoms, 196 k-points): 6 s (bands at 171 k-points) and 8 s (bands at 239 k-points) on 16 vCPUs (AMD EPYC).", "BoltzTraP2, band interpolation and Boltzmann transport (4 atoms, 3 bands, 476 irreducible k-points): 10 s on 4 vCPUs (AMD EPYC).", "BoltzTraP2, band interpolation and search for valleys (4 atoms, 3 bands, 476 irreducible k-points): 8 s on 4 vCPUs (AMD EPYC).", "Together these used 5.5 vCPU-minutes."]}}